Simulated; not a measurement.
{"formula": "SrCa2F7", "space_group": "C2/m", "property": "Bader charges", "method": {"name": "r²SCAN, with Bader's analysis of the density", "program": "our DFT code", "known_error": "In our tests on over 100 crystals, our DFT code's and VASP's mean charges of an element differed by 0.01 e in the median, and by about 0.3 e at most, in perchlorates, where our DFT code's match a calculation with all the electrons."}, "notes": ["Sites are numbered by element in the order of the structure's list, and are given only where an element's atoms differ by 0.05 e or more.", "A Bader charge is not an oxidation state: in a salt it's usually smaller, and in an alloy it also counts how the atoms share the space.", "Our own script averages the atoms' charges, and gives any maximum of the density on a bond between two like atoms of a non-metal or metalloid to those atoms.", "The remaining notes are on the crystal's structure and ground state.", "Where the moments lie on non-metals, the gap in r²SCAN can be far narrower than a hybrid functional's.", "r²SCAN can choose the wrong magnetic order, or give one to a crystal that really has none."], "caution": "The crystal's structure or ground state is in some doubt; see the notes after the results.", "structure": {"cell": {"a": 6.816, "b": 3.944, "c": 10.935, "beta": 93.51}, "sites": [["Sr", "2a", 0, 0, 0], ["Ca", "4i", 0.3635, 0, 0.2996], ["F", "2d", 0, 0.5, 0.5], ["F", "4i", 0.022, 0, 0.2304], ["F", "4i", 0.2908, 0, 0.6395], ["F", "4i", 0.3418, 0, 0.084]], "relaxed_in": "r²SCAN", "starting_structure": "a calculated one from the Alexandria database"}, "values": {"mean_charges_e": {"Sr": 1.71, "Ca": 1.71, "F": -0.73}, "charges_of_unlike_sites_e": {"F1": -0.39, "F2": -0.84, "F3": -0.67, "F4": -0.85}, "mean_basin_volumes_Å3": {"Sr": 15.8, "Ca": 11.7, "F": 15.1}}, "ground_state": {"method": "r²SCAN", "program": "our DFT code", "energy_above_hull_meV_per_atom": 70, "magnetic_order": "antiferromagnetic", "kind_of_order_is_decided_in_this_method": false}, "notes_on_the_results": {"notes": ["The remaining notes are on the crystal's structure and ground state.", "The crystal's relaxation began in space group R-3m with 10 atoms in the primitive cell, and didn't keep that symmetry.", "The magnetic order is undecided, since the lowest states are too close to rank with confidence.", "The gap depends on the order: in r²SCAN and on the same k-points, another state, with a net moment of 1.0 μB per formula unit, has a gap that is 0.16 eV narrower.", "Against the structure on which the magnetic orders were first compared, the lowest one's relaxation strains the crystal by up to 8.3% and shifts atoms by up to 0.55 Å."]}, "run_times": {"this_property": ["Our DFT code, r²SCAN single point with Bader charges (20 atoms, 392 k-points, spin-polarised): 28 s on 16 vCPUs (AMD EPYC)."]}}